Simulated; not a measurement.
{"formula": "Mg2Si", "space_group": "Fm-3m", "property": "relaxed structure and ground state", "method": {"name": "AM05", "program": "VASP 6.6.1", "in_general": "The crystal is relaxed with density functional theory in VASP, a plane-wave PAW code, using AM05, a GGA functional, with spin. DFT starts from a learned potential's guess (PET-MAD or PET-OMat) where that lies near the starting structure, and from the starting structure too where the guess goes far. A few collinear magnetic orders are tried wherever a moment survives, and the relaxation keeps the starting symmetry unless such an order lowers it. All this is at 0 K, for perfectly ordered crystals, without zero-point energy, spin–orbit coupling, a Hubbard U or long-range dispersion forces. VASP gives the energies, forces and stresses, and our own optimiser moves the atoms and the cell, with the stress corrected for the finite cutoff."}, "values": {"volume_Å3_per_atom": 21.13, "density_g_per_cm3": 2.01, "formation_energy_eV_per_atom": -0.117, "band_gap_eV": 0.12, "least_direct_gap_eV": 1.91, "magnetic_order": "none"}, "structure": {"cell": {"a": 6.329}, "sites": [["Mg", "8c", 0.25, 0.25, 0.25], ["Si", "4a", 0, 0, 0]], "relaxed_in": "AM05", "starting_structure": "a measured one from the Crystallography Open Database", "before_relaxation": {"space_group": "Fm-3m", "cell": {"a": 6.35}, "sites": [["Mg", "8c", 0.25, 0.25, 0.25], ["Si", "4a", 0, 0, 0]]}}, "measured": ["Measured at an unlisted temperature: a = 6.350 Å (Zeitschrift für Metallkunde 66, 605, 1975; COD 1537740). The relaxed volume is 1.0% smaller."], "notes_on_the_results": {"notes": ["Relaxed Mg₂Si: space group Fm-3m, 3 atoms in the primitive cell, 21.13 Å³ per atom, 2.01 g/cm³", "Neighbours: Mg has 4 Si at 2.74 Å and 6 Mg at 3.16 Å. Si has 8 Mg at 2.74 Å [cube].", "Formation energy: −0.117 eV per atom, from hcp Mg (space group P6_3/mmc) and Si (space group Fd-3m).", "Magnetism: no moments survive from a start with parallel spins.", "Band gap (AM05): 0.12 eV, indirect, from Γ to X. The least direct gap is 1.91 eV, at Γ."]}, "run_times": {"this_calculation": ["VASP, AM05 single point, 2 runs (3 atoms): 8 s (4×4×4 k-mesh, spin-polarised, light settings) and 16 s (7×7×7 k-mesh) on 16 vCPUs (AMD EPYC).", "The learned potential PET-OMat, finite-difference Hessian to precondition DFT's relaxation (3 atoms): 11 s on 4 vCPUs (AMD EPYC).", "VASP, AM05 relaxation (3 atoms, 7×7×7 k-mesh, 3 steps): 28 s on 16 vCPUs (AMD EPYC).", "VASP, AM05 single point with band energies (3 atoms, 7×7×7 k-mesh, bands at 101 k-points): 24 s on 16 vCPUs (AMD EPYC).", "Together these used 21 vCPU-minutes."]}}